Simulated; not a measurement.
{"formula": "Cs10Te4Se", "space_group": "I4/m", "property": "band gap", "method": {"name": "HSE06, without phonons or spin–orbit coupling, but for the values that name the coupling", "program": "dft", "known_error": "In our tests on 150 semiconductors to which it gave 1 to 4 eV, HSE06 missed the measured gap by 0.3 eV on average, and was up to about 1 eV too narrow in ionic ones."}, "notes": ["The change that spin–orbit coupling makes to the gap is from HSE06 made self-consistent with it.", "In our tests on 16 gaps under 4 eV, HSE06 with the coupling was 0.2 eV narrower than measured on average, and it can be 1 eV narrower in an ionic crystal.", "Coordinates of k are in the reciprocal axes of the conventional cell."], "values": {"band_gap_eV": 2.64, "gap_type": "indirect", "valence_top_at": "zone-boundary point k = (1, 0, 0)", "conduction_bottom_at": "Γ", "least_direct_gap_eV": 2.7, "least_direct_gap_at": "Γ", "band_gap_with_spin_orbit_eV": 2.47, "least_direct_gap_with_spin_orbit_eV": 2.57}, "structure": {"cell": {"a": 13.838, "c": 8.764}, "sites": [["Cs", "4d", 0, 0.5, 0.25], ["Cs", "16i", 0.0967, 0.1938, 0.241], ["Te", "8h", 0.2025, 0.3992, 0], ["Se", "2a", 0, 0, 0]], "relaxed_in": "r²SCAN+rVV10", "starting_structure": "a calculated one from the Alexandria database"}, "ground_state": {"method": "r²SCAN+rVV10", "program": "dft", "energy_above_hull_meV_per_atom": 22, "band_gap_eV": 2.08, "band_gap_with_spin_orbit_eV": 1.94, "magnetic_order": "none"}, "run_times": {"this_property": ["HSE06 single point with band energies (15 atoms, 3×3×3 k-mesh, bands at 5 k-points): 40 s on 32 vCPUs (Intel Xeon).", "HSE06 single point (15 atoms, 2×2×2 k-mesh): 30 s on 32 vCPUs (Intel Xeon).", "HSE06+SOC single point (15 atoms, 2×2×2 k-mesh): 84 s on 32 vCPUs (Intel Xeon).", "Together these used 82 vCPU-minutes."]}}